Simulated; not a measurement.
{"property": "capture of carriers at a defect's level", "host": "tetragonal SrTiO₃", "formula": "SrTiO3", "space_group": "I4/mcm", "defect": "Cu on a site of Ti", "symbol": "Cu_Ti", "level": "(0/-1)", "method": "Every value is calculated by DFT, and not measured, in our plane-wave PAW DFT code. Each is under its method's name: the screened hybrid HSE06; DD-r²SCAN, which is r²SCAN with a share of 1/ε∞ = 0.177 of unscreened exact exchange; the middle-range hybrid HISS; or plain r²SCAN, whose gap is too narrow. The cell has 130 sites, on r²SCAN's lattice, with one mean-value k-point and smooth cutoffs centred on 510 eV (HSE06 and HISS) and 540 eV (DD-r²SCAN and r²SCAN). Each charge's start came from a search of many sites, shapes and spins in r²SCAN and HSE06. HSE06 relaxed those starts. To find two states that a downhill path joins, one charge's structure is then given the other charge and relaxed. Each method relaxed both states at those spins, and followed each along the line through the minima, with closed shells kept unpolarised. Lower electronic states were searched for at both minima's structures, and not at the other points. The points take a looser SCF tolerance than the default, which moved a test's energy by under 0.2 meV. Where the carrier leaves its orbital on the defect, the difference of the two curves is extended as a straight line. Levels have Kumagai and Oba's correction (Phys. Rev. B 89, 195205), and count from that method's own band edges. The ions beyond the cell are added, as a second vibration that a point charge displaces, to the relaxation energies, Huang–Rhys factors, light, barriers and cross-sections. Cross-sections follow Alkauskas, Yan and Van de Walle (Phys. Rev. B 90, 075202), on each method's anharmonic curves. All take HSE06's electron–phonon coupling with the bands within 26 meV of the edge, uncorrected for the cell's charge, and a point charge's Sommerfeld factor at HSE06's harmonic mean mass. That analysis is by our own code. There is no spin–orbit coupling, dispersion term, vibrational entropy or narrowing of the gap by vibrations.", "lab_check": {"result": "This kind missed most of the marks that were set before it was compared with measurements. Only its levels passed. The figures are HSE06's, mostly for Si, Ge and GaN, and no gate oxide or silicon nitride was checked.", "levels": "Passed in HSE06 and DD-r²SCAN, and missed in the other two. 55 of 57 were found, and missed by 0.13 eV on average (10% of the gap), and by up to 0.67. DD-r²SCAN's missed by 0.13, HISS's by 0.18 and r²SCAN's by 0.28. Differences within a host missed by 0.14 eV, which is 90% of their mean size, though those over 0.2 eV had the right sign in 93% of pairs. The only three in oxides (Ga₂O₃ and ZnO) were all about 0.4 eV too shallow (34 to 71% of their depth). HSE06's gaps of GaN and AlN are 8% too narrow, and the other hybrids' 5 to 16% too wide. Oxides' gaps may be further off.", "relaxation_energies": "Missed. 20 were too large by 0.17 eV on average (53% of the measured mean), as an offset and not a factor, and the other hybrids' were larger still. In GaN about 0.07 eV of that comes from how the measured ones are defined. Changes within a host were good to 28%, and those over 0.1 eV had the right sign in 96% of pairs. Ten phonon energies were 37% too low, largely as they leave out the ions beyond the cell.", "light": "Missed. All 16 energies were too low, by 0.45 eV on average (17%; DD-r²SCAN's missed by 12% and HISS's by 11%) and by up to 1.3 in ZnO, though changes over 0.2 eV within a host all had the right sign. Ten widths in GaN were within 11% on average, but their order was unreliable.", "cross_sections": "Missed badly. 30 of 44 got a value. The 16 that release under three times their relaxation energy were off by a median factor of 10, and by up to 10⁵. The other 14 were off by a median factor of about 6,000, and by up to 10¹⁰ or more, nearly all too low, as were all 7 at attractive centres.", "barriers": "Missed. The cross-sections' own had a value for only 11, which missed by 0.02 eV on average, or as much as their size. Of the 16 classical barriers on the curves, 8 were under 0.1 eV, and the rest were 0.12 to 2.3 eV. So a high barrier or a small cross-section here doesn't show that the real capture is slow."}, "known_error": "A random sample, of 69 levels of 25 defects, was repeated in HSE06 in a cell about twice as large, at one k-point. In gaps over 2 eV the levels moved by 0.3% of the gap on average, the relaxation energies by 1.5% of their mean and the barriers by 5% of theirs. In narrower gaps those were 1.3%, 7% and 27%, the last mostly in a few cases. Cross-sections typically moved under twofold, but at worst by over 10⁵ (in Ge). By the later, fuller set of those repeats, about one in nine distances between the minima, and one in seven Huang–Rhys factors, moved by 10% or more. Searching 26 crossings in all coordinates changed their barriers by about 20% of their mean, and lowered 5 by over 0.1 eV. In a small cell, VASP's HSE06 repeated 172 sums of the two relaxation energies to 0.3% of their mean in the wider gaps, and to 0.5% in the narrower. In one more it ended in another electronic state, and was 55% higher. A barrier that rests on an extended curve is rough. Searching 47 defects again, with three times the random moves, found a state that was over 0.1 eV lower at 5 of their 154 stable charges (3%), all in oxides.", "definitions": "Q is the mass-weighted distance along the straight line from the higher charge's minimum (x = 0) to the lower's (x = 1). A charge's relaxation energy is its energy at the other's structure above its own minimum. Its phonon energy is from the cell's curvature along Q about that minimum, and its Huang–Rhys factor counts the phonons in its relaxation. A barrier on the curves is the least classical energy at which the two states meet, with the carrier at its band's edge. Tunnelling or a crossing off the line can make a real activation energy far lower, and a repulsive centre's field adds to it. Marcus's is (released − λ)²/4λ, for the mean relaxation energy λ, where the two are within twofold. A capture is inverted if it releases more than the final charge's relaxation energy. Light's energies are vertical ones, between the level and that band's edge. They're given where they lie in the gap and both charges keep the carrier on the defect, and don't show that it glows. A width is at half height, for a Gaussian. It takes one vibration along the line for all those in the cell, and so is narrower than they would give wherever soft and stiff ones both take part. A cross-section is for direct capture by many phonons alone, into one final structure, and is the coefficient over √(3kT/m), with the density-of-states mass. It leaves out capture through excited or hydrogen-like states, other vibrations, Auger capture and light, so a real one can be far larger. The carrier is taken to be in its band, though many oxides trap holes by themselves. A host's atom between the sites, with an empty site beside it, has sometimes just swung aside by about 1 Å, with its bonds whole. A small v is a vacancy.", "notes_with_values_in_HSE06_unless_they_name_another_method": ["This host has a very soft polar vibration, so its values depend more than most on the cell and the lattice.", "Some of these results are doubtful; see the notes after them."], "band_gap_eV": {"HSE06": 3.35, "DD-r²SCAN": 3.75, "HISS": 4.06, "r²SCAN": 2.3}, "level_above_valence_band_eV": {"HSE06": 0.17, "DD-r²SCAN": 0.41, "HISS": 0.6}, "distance_between_the_minima_u½Å": {"HSE06": 2.64, "DD-r²SCAN": 2.61, "HISS": 2.63}, "longest_move_of_an_atom_Å": {"HSE06": 0.17, "DD-r²SCAN": 0.16, "HISS": 0.16}, "part_of_each_relaxation_energy_from_ions_beyond_the_cell_eV": 0.31, "states": [{"charge": 0, "net_spin_μB": 1, "structure_in_HSE06": "One Cu lies on a 6-fold site of Ti, with 6 O at 1.97 to 1.99 Å.", "relaxation_is_a_rough_one_from_an_extended_curve_in": "HSE06, DD-r²SCAN and HISS", "relaxation_energy_eV": {"HSE06": 0.84, "DD-r²SCAN": 0.91, "HISS": 1.17}, "phonon_energy_meV": {"HSE06": 27, "DD-r²SCAN": 29, "HISS": 35}, "Huang_Rhys_factor": {"HSE06": 23.0, "DD-r²SCAN": 24.0, "HISS": 28.0}}, {"charge": -1, "net_spin_μB": 2, "structure_in_HSE06": "One Cu lies on a 6-fold site of Ti, with 6 O at 1.97 to 2.01 Å.", "relaxation_energy_eV": {"HSE06": 1.12, "DD-r²SCAN": 1.16, "HISS": 1.34}, "phonon_energy_meV": {"HSE06": 32, "DD-r²SCAN": 33, "HISS": 36}, "Huang_Rhys_factor": {"HSE06": 29.0, "DD-r²SCAN": 29.0, "HISS": 32.0}}], "electron_capture": {"reaction": "Cu_Ti(0) + e⁻ → Cu_Ti(-1)", "centre": "neutral", "energy_released_eV": {"HSE06": 3.18, "DD-r²SCAN": 3.34, "HISS": 3.46}, "barrier_rests_on_an_extended_curve_in": "HSE06, DD-r²SCAN and HISS", "Marcus's_barrier_eV": {"HSE06": 1.23, "DD-r²SCAN": 1.29, "HISS": 0.98}, "emitted_light_eV": {"HSE06": 2.06, "DD-r²SCAN": 2.18, "HISS": 2.12}, "its_width_at_0_K_eV": {"HSE06": 0.56, "DD-r²SCAN": 0.57, "HISS": 0.6}, "direct_multiphonon_cross_section_at_300_K_cm²": {"HSE06": 1.5e-24, "DD-r²SCAN": "under 1e-24", "HISS": "under 1e-24"}, "in_HSE06": {"coupling_eV_per_u½Å": 0.0084, "coupling_taken_at": "Cu_Ti(0)", "Sommerfeld_factor_at_300_K": 1.0, "coefficient_at_300_K_cm³_per_s": 1.8e-17, "cross_section_cm²": {"150 K": "under 1e-24", "450 K": 3.4e-23}}}, "hole_capture": {"reaction": "Cu_Ti(-1) + h⁺ → Cu_Ti(0)", "centre": "attractive", "energy_released_eV": {"HSE06": 0.17, "DD-r²SCAN": 0.41, "HISS": 0.6}, "barrier_rests_on_an_extended_curve_in": "HSE06 and DD-r²SCAN", "barrier_on_the_curves_eV": {"DD-r²SCAN": 0.08, "HISS": 0.08}, "Marcus's_barrier_eV": {"HSE06": 0.17, "DD-r²SCAN": 0.1, "HISS": 0.09}, "absorbed_light_that_frees_the_carrier_eV": {"HSE06": 1.29, "DD-r²SCAN": 1.57, "HISS": 1.93}, "doubts_on_the_cross_section": "An attractive centre often captures much faster through its hydrogen-like states.", "direct_multiphonon_cross_section_at_300_K_cm²": {"HSE06": 2.9e-16, "DD-r²SCAN": 4.2e-15, "HISS": 3.2e-15}, "its_range_among_the_hybrids_in_decades": 1.2, "in_HSE06": {"coupling_eV_per_u½Å": 0.045, "coupling_taken_at": "Cu_Ti(0)", "Sommerfeld_factor_at_300_K": 1.3, "coefficient_at_300_K_cm³_per_s": 1.9e-09, "cross_section_cm²": {"150 K": 4.9e-17, "450 K": 7.4e-16}, "its_activation_energy_near_300_K_eV": 0.07}}, "agreement_between_methods": {"the_level_lies": {"in the gap's lower half": "HSE06, DD-r²SCAN and HISS"}, "the_lower_barrier_on_the_curves_is": {"the hole's": "HSE06, DD-r²SCAN and HISS"}, "the_electron's_capture_is": {"inverted": "HSE06, DD-r²SCAN and HISS"}, "the_hole's_capture_is": {"not inverted": "HSE06, DD-r²SCAN and HISS"}, "range_of_λ_among_the_hybrids_as_percent_of_its_mean": 25}, "atoms_in_HSE06": {"orbital_that_takes_the_carrier": "By Löwdin's projections at x = 0.5 and one k-point, which can make like atoms differ, it has 44% on O10 (mostly p), 11% on O9 (mostly p), 11% on O11 (mostly p), 7% on O8 (mostly p) and 6% on O12 (mostly p), and 72% on the half of the atoms that is furthest from the defect.", "bonds_and_near_distances_that_change_most_Å_from_0_to_-1": ["Sr6–O9 2.811 → 2.654", "Ti1–O10 2.069 → 1.942", "O9–Ti2 2.026 → 1.908", "Sr5–O9 2.833 → 2.716", "Sr9–O10 2.784 → 2.673", "Sr8–O12 2.786 → 2.677"], "columns": "atom | place at x = 0, in Å from the defect's middle | move to x = 1, in Å | moments at x = 0 and 1, in μB | Bader charges likewise", "nearest_atoms": ["Cu1 | 0.00 0.00 0.00 | 0.00 0.00 0.03 | 1.12 1.11 | 1.56 1.54", "O1 | 0.06 -0.07 1.97 | -0.05 0.00 0.03 | 0.11 0.14 | -1.27 -1.29", "O2 | -0.03 0.07 -1.97 | 0.06 0.01 -0.01 | 0.12 0.11 | -1.27 -1.28", "O3 | -1.42 -1.37 -0.02 | -0.01 0.02 -0.03 | 0.12 0.14 | -1.28 -1.29", "O4 | -1.35 1.44 0.08 | 0.02 0.02 -0.03 | 0.14 0.13 | -1.28 -1.29", "O5 | 1.45 1.35 0.01 | 0.02 0.00 0.05 | 0.12 0.11 | -1.28 -1.28", "O6 | 1.38 -1.44 -0.07 | -0.01 -0.01 0.03 | 0.12 0.11 | -1.28 -1.29", "Sr1 | 2.71 0.02 -1.88 | 0.00 -0.03 -0.01 | 0.00 0.00 | 1.64 1.64", "Sr2 | -0.04 -2.73 -1.88 | 0.01 0.00 0.00 | 0.00 0.00 | 1.64 1.64", "Sr3 | -0.03 2.73 -1.88 | 0.00 0.00 0.00 | 0.00 0.00 | 1.64 1.64", "Sr4 | -2.76 0.00 -1.88 | 0.01 -0.01 0.01 | 0.00 0.00 | 1.64 1.64", "Sr5 | 2.74 0.00 1.98 | -0.04 0.00 0.01 | 0.00 0.00 | 1.64 1.64", "Sr6 | -0.03 2.75 1.98 | 0.00 -0.05 0.01 | 0.00 0.00 | 1.64 1.64", "Sr7 | -0.03 -2.76 1.98 | 0.00 0.04 0.00 | 0.00 0.00 | 1.64 1.64", "Ti1 | -0.04 0.01 3.80 | 0.00 -0.01 0.13 | 0.03 0.02 | 2.38 2.40", "O7 | 2.71 2.77 1.97 | 0.08 0.07 -0.02 | -0.01 0.00 | -1.35 -1.35", "O8 | -1.30 -1.42 4.00 | 0.01 -0.02 -0.02 | -0.05 0.00 | -1.34 -1.36", "O9 | 1.33 1.37 4.01 | 0.04 0.07 -0.15 | -0.10 0.00 | -1.32 -1.36", "Ti2 | 2.77 2.80 4.00 | -0.04 -0.03 -0.02 | 0.00 0.00 | 2.40 2.40", "O10 | -0.01 0.05 5.87 | 0.05 0.03 0.00 | -0.65 0.01 | -0.96 -1.36", "O11 | -1.35 -1.31 7.66 | -0.05 -0.01 0.10 | -0.11 0.00 | -1.31 -1.35", "O12 | 1.44 1.32 7.79 | 0.04 0.01 0.10 | -0.04 0.00 | -1.34 -1.35", "Sr8 | 2.76 -0.01 9.85 | -0.03 0.00 -0.01 | 0.00 0.00 | 1.64 1.64", "Sr9 | 2.78 0.00 5.91 | -0.06 0.01 0.00 | 0.00 0.00 | 1.64 1.64"]}, "curves_in_HSE06": {"columns": "x | Q in u½Å | the cell's energy in eV above its own minimum, of Cu_Ti(0) | of Cu_Ti(-1). Brackets mark a point that the curve leaves out, as one charge's electrons are changing their state there or before it, and a dash one that wasn't obtained.", "points": ["-1.86 | -4.92 | 2.615 | (4.225)", "-1.39 | -3.68 | 1.413 | (3.057)", "-0.94 | -2.48 | 0.615 | (2.292)", "-0.51 | -1.34 | 0.172 | 1.793", "0.00 | 0.00 | 0.000 | 0.805", "0.25 | 0.66 | 0.036 | 0.458", "0.50 | 1.32 | 0.125 | 0.206", "0.75 | 1.98 | (0.213) | 0.052", "1.00 | 2.64 | (0.234) | 0.000", "1.41 | 3.73 | (0.384) | 0.146", "1.83 | 4.84 | (0.832) | 0.610", "2.24 | 5.94 | – | 1.411", "2.67 | 7.06 | – | 2.612"]}, "host_crystal": {"primitive_cell_Å": ["-5.5178 0.0000 0.0000", "0.0000 -5.5178 0.0000", "2.7589 2.7589 3.9129"], "supercell_matrix": [[-2, 1, 0], [-1, -1, 1], [2, 1, 3]], "nearest_image_Å": 12.3, "means_over_directions_in_r²SCAN": {"optical_permittivity": 5.65, "static_permittivity": 335.0, "mean_longitudinal_optical_phonon_meV": 91}, "masses_of_one_band_and_valley_in_HSE06": {"electron": {"density_of_states": 1.0, "harmonic_mean": 0.59}, "hole": {"density_of_states": 3.2, "harmonic_mean": 1.2}}}, "notes_on_the_results": {"notes_with_values_in_HSE06_unless_they_name_another_method": ["This Cu_Ti(0) lies 0.48 eV above the lowest that was found at that charge, and so is metastable. The level between the two charges' lowest states is at 0.65 eV from the valence band's edge.", "Cu_Ti(0) has opposed moments, and may be a broken-symmetry stand-in for its true spin state.", "In HSE06 and DD-r²SCAN Cu_Ti(-1) changes its electronic state on the way to the conduction band, probably as its remaining hole hops to the carrier's atom. Its curve is extended from before that change.", "In r²SCAN a carrier spread over the cell on relaxing, so there are no values.", "With no defect, this host traps two holes in HSE06 as an O–O bond, and this level is little deeper than that, if at all. ", "In the search for starts, HSE06's perfect cell of this host gained energy by distorting, and a defect's two charges may take unequal parts of that gain."]}, "run_times": ["HSE06 relaxation and search for lower electronic states in our DFT code, 4 runs (130 atoms): 29 to 62 s each on one H100.", "HSE06 in our DFT code: both charges' relaxations, the points of both curves, and the searches for lower electronic states (130 atoms): 229 s on one H100.", "HSE06 relaxation of the perfect supercell, and band edges in the primitive cell, in our DFT code (130 atoms): 22 s on one H100.", "HSE06 electron–phonon couplings with the band edges in our DFT code (130 atoms): 88 s on one H100.", "DD-r²SCAN in our DFT code: both charges' relaxations, the points of both curves, and the searches for lower electronic states (130 atoms): 262 s on one H100.", "DD-r²SCAN relaxation of the perfect supercell, and band edges in the primitive cell, in our DFT code (130 atoms): 32 s on one H100.", "HISS in our DFT code: both charges' relaxations, the points of both curves, and the searches for lower electronic states (130 atoms): 306 s on one H100.", "HISS relaxation of the perfect supercell, and band edges in the primitive cell, in our DFT code (130 atoms): 38 s on one H100.", "r²SCAN in our DFT code: both charges' relaxations, the points of both curves, and the searches for lower electronic states (130 atoms): 871 s on 32 vCPUs (AMD EPYC 9755).", "r²SCAN relaxation of the perfect supercell, and band edges in the primitive cell, in our DFT code (130 atoms): 18 s on 32 vCPUs (Intel Xeon)."]}